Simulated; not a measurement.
{"formula": "PaHBr2", "space_group": "P6_3/mmc", "property": "magnetic ground state among collinear orders", "method": {"name": "r²SCAN+rVV10", "program": "dft", "known_error": "On compounds of Ce, Yb and the actinides in our tests, it told rightly whether a magnet has a net moment or is an antiferromagnet in 29 of 41, and gave moments to 30 of 43 that have no magnetic order. Its competing phases and elements may have used any of our builds. Put on one zero, their energies agreed within 0.13 meV per atom in nine of ten, but about one magnetic run in fifty ended in another state."}, "notes": ["The moments are spins alone, and a site's is that within a sphere whose radius is about 0.4 of its atom's shortest bond.", "The values with spin–orbit coupling rest on a further run, with no atom moved and the spins started along c. All the others leave it out.", "The polarisation is averaged over about 0.1 eV.", "Few compounds of Pa have been made, so a missing competing phase is likelier than usual.", "A partly filled 5f shell has several states in r²SCAN, and a calculation can end in one that is up to 0.1 eV per atom above the lowest, with another gap and another ranking of the magnetic orders. In our tests, r²SCAN's volumes for metals with moments on uranium, plutonium or americium ran from 6% too small to 15% too large.", "Without a U, r²SCAN+rVV10 can turn an insulating oxide or halide with moments into a metal.", "r²SCAN+rVV10 can give a metal moments that are too large, or that the real one lacks, and can choose the wrong order."], "caution": "Some of these results are doubtful; see the notes after them.", "values": {"magnetic_order": "ferromagnetic", "kind_of_order_is_decided_in_this_method": false, "net_moment_μB_per_formula_unit": 2.0, "magnetisation_T": 0.25, "site_moments_μB": {"Pa": 1.16, "H": 0.03}, "spin_polarisation_at_fermi_level_percent": 100, "whole_band_gap_of_the_insulating_spin_eV": 4.69, "with_spin_orbit": {"sizes_of_spin_moments_μB": {"Pa": 1.09}, "net_spin_moment_μB_per_formula_unit": 1.94}, "without_it_on_the_same_k_points": {"sizes_of_spin_moments_μB": {"Pa": 1.16}, "net_spin_moment_μB_per_formula_unit": 2.0}, "list_of_orders": [{"order": "parallel spins", "energy_meV_per_magnetic_atom": 0}, {"order": "spins opposed in none of the Pa–Pa pairs at 3.85 Å and half at 7.21 Å", "energy_meV_per_magnetic_atom": 0.3}, {"order": "spins opposed in none of the Pa–Pa pairs at 3.85 Å and all at 7.21 Å", "energy_meV_per_magnetic_atom": 0.6}, {"order": "spins opposed in 1/3 of the Pa–Pa pairs at 3.85 Å and half at 7.21 Å", "energy_meV_per_magnetic_atom": 107}]}, "structure": {"cell": {"a": 3.853, "c": 14.428}, "sites": [["Pa", "2b", 0, 0, 0.25], ["H", "2c", "1/3", "2/3", 0.25], ["Br", "4f", "1/3", "2/3", 0.6083]], "relaxed_in": "r²SCAN+rVV10", "starting_structure": "a calculated one from the Open Quantum Materials Database"}, "ground_state": {"method": "r²SCAN+rVV10", "program": "dft", "energy_above_hull_meV_per_atom": 0}, "notes_on_the_results": {"notes": ["By their coarse meshes of k-points, the list's energies can be several meV off.", "The moments on protactinium are the spins alone, without the orbital moment, which opposes the spin and is usually as large or larger. The real moments on protactinium, and their order, may be quite different, and in many such metals they vanish.", "The magnetic order is undecided, since the lowest states are too close to rank with confidence. One of them has opposed spins and no net moment, and the values are for another.", "This is the lowest state found from ten collinear starts. The list's distances and energies, per Pa, are from rougher runs with fewer k-points, on the structure relaxed from parallel spins. With the two compared states relaxed and with the full k-points, the best other state of short period (spins opposed in none of the pairs at 3.85 Å and all at 7.21 Å) lies 0.6 meV per Pa higher. An order that turns over less often, as with two layers up and two down, or unevenly, as with one spin in four, lies closer to parallel spins, at +0.3 meV per Pa with the full k-points, but isn't counted as the best other state. The list leaves out further states, from +180 up.", "It is a half-metal, with its gap in the minority spin. DFT can miss strong correlation in the 5f bands of protactinium, so the real states at the Fermi level may be quite different."]}}